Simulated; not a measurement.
{"material": "amorphous Ge₂₄Si₁₆Sb₁₅Te₄₅", "nominal_atomic_percent": {"Ge": 24.0, "Sb": 15.0, "Si": 16.0, "Te": 45.0}, "how_its_cells_were_made": "A learned potential (a NEP) cooled 6 melts of about 100 atoms (starting temperature 1200 K) at 0.7 K/ps, under 0.3 GPa, and another, PET-MAD, annealed them. VASP, in r²SCAN+rVV10 without spin, then relaxed each glass's atoms and volume at 0 K. The melts were cooled under a load, which was chosen to bring six trial glasses near their measured densities. So fast a quench leaves more disorder than a real glass has, and the composition may really crystallise or unmix.", "cell": "Number 6 of 6. One cell's values scatter about the glass's.", "atoms_in_the_cell": {"Ge": 24, "Sb": 16, "Si": 16, "Te": 46}, "structure": {"method": "A learned potential's quench, last relaxed in r²SCAN+rVV10 by our DFT code.", "cubic_cell_side_angstrom": 14.828, "positions_angstrom": {"Ge": [[6.11, 2.48, 13.13], [2.88, 12.96, 6.56], [7.41, 6.1, 11.59], [1.71, 7.96, 14.56], [7.02, 14.34, 7.52], [13.53, 0.75, 14.72], [10.51, 12.48, 0.95], [3.79, 8.77, 0.97], [13.77, 11.96, 13.18], [14.27, 7.03, 0.28], [6.22, 14.79, 5.17], [14.82, 4.57, 0.15], [7.0, 6.27, 1.3], [5.77, 1.14, 8.92], [6.65, 12.04, 8.18], [4.21, 13.45, 4.5], [2.84, 0.34, 3.25], [0.32, 9.58, 7.75], [12.8, 7.9, 13.33], [10.95, 11.24, 6.11], [5.98, 7.58, 4.45], [6.02, 9.56, 14.72], [4.28, 11.55, 7.97], [5.83, 0.65, 11.32]], "Sb": [[11.12, 5.89, 12.87], [5.93, 7.17, 9.45], [13.26, 13.82, 8.12], [12.38, 4.02, 4.5], [2.29, 2.05, 12.13], [3.17, 10.74, 10.21], [10.67, 12.4, 8.57], [2.84, 4.2, 8.37], [10.98, 1.06, 6.79], [13.41, 0.62, 10.49], [14.56, 8.24, 11.32], [13.3, 10.21, 9.62], [9.62, 0.77, 10.67], [10.76, 8.41, 1.88], [7.89, 11.17, 10.33], [11.51, 13.51, 11.55]], "Si": [[7.09, 10.18, 6.73], [5.0, 2.0, 5.6], [5.12, 13.31, 0.97], [8.22, 2.61, 2.95], [11.69, 1.73, 3.31], [11.64, 9.57, 14.61], [8.0, 0.32, 3.51], [8.3, 4.06, 4.78], [10.28, 0.14, 4.42], [6.41, 3.75, 6.15], [13.76, 1.23, 2.28], [9.29, 14.64, 8.23], [3.85, 1.82, 7.62], [14.11, 7.8, 6.6], [0.66, 4.75, 6.91], [4.52, 11.87, 2.72]], "Te": [[2.59, 4.59, 14.67], [2.32, 8.37, 8.93], [3.7, 0.53, 0.78], [11.84, 12.96, 4.25], [0.33, 14.36, 3.5], [8.31, 3.64, 11.98], [0.17, 12.41, 10.0], [13.32, 7.52, 2.64], [1.83, 0.3, 7.56], [0.06, 3.51, 2.54], [3.23, 2.81, 4.02], [13.12, 11.29, 0.93], [5.58, 9.46, 11.24], [7.62, 14.07, 1.2], [0.87, 11.35, 5.9], [14.26, 2.67, 6.14], [9.53, 7.63, 11.4], [4.27, 6.67, 2.54], [0.55, 13.99, 13.9], [13.43, 3.03, 13.4], [8.14, 8.27, 8.07], [11.08, 14.73, 14.11], [1.11, 10.1, 13.02], [11.81, 8.66, 5.86], [7.29, 3.27, 8.5], [2.4, 10.6, 2.3], [6.46, 3.6, 1.5], [13.77, 6.01, 8.37], [6.47, 10.3, 2.48], [5.79, 6.45, 13.59], [0.78, 3.06, 9.95], [10.25, 2.56, 1.43], [9.7, 10.88, 13.7], [7.59, 13.49, 11.87], [4.9, 11.88, 13.77], [2.1, 6.3, 12.54], [10.22, 3.8, 6.5], [11.65, 2.71, 9.85], [4.71, 9.76, 6.05], [0.99, 6.56, 5.14], [4.46, 3.61, 11.3], [8.54, 6.44, 4.13], [3.46, 14.35, 11.48], [8.69, 10.79, 4.85], [9.95, 6.06, 0.6], [4.99, 5.79, 6.3]]}}, "density": {"method": "The volume that VASP's r²SCAN+rVV10 gave after the learned potential's quench.", "known_error": "It was about 4% under the measured density in 32 chalcogenide glasses and films.", "g_per_cm3": 5.1}, "thermal_conductivity": {"method": "Calculated by the harmonic theory of Allen and Feldman, in r²SCAN+rVV10 without spin, by our plane-wave PAW DFT code. That relaxed the cell's atoms again at its volume, to 0.003 eV/Å, and found its force constants by perturbation theory, at 300 eV and Γ. They were interpolated to 4×4×4 wavevectors, with the long-ranged forces of the Born charges. A mode's diffusivity sums its couplings to the others by the heat flux, and we gave that sum's delta function a Gaussian's standard deviation of 0.34 meV, which is four spacings of the lower half of the modes. The modes have Bose–Einstein statistics, and the structure is frozen at every temperature. Anharmonicity, the long free paths of sound waves, any electrons' heat and a film's interfaces are left out.", "known_error": "It usually reads low, and it failed its check on changes. For about 35 chalcogenide glasses and films at room temperature, it gave a median of about 0.75 of the measured value, and 0.6 to 1.15 for eight in ten. Most bulk selenides read about 0.7, as did Ge₂Sb₂Te₅, the best-measured film, while one laboratory's films and two Te-rich glasses mostly read high. It followed the changes among bulk Ge–Ga–Se glasses, but among like tellurides it did worse than assuming none. Other temperatures are unchecked, and many such glasses soften or crystallise below 600 K.", "at_300_k_w_per_m_k": 0.145, "along_x_y_and_z_at_300_k_w_per_m_k": [0.146, 0.149, 0.142], "by_temperature_w_per_m_k": {"100 K": 0.135, "150 K": 0.141, "200 K": 0.144, "250 K": 0.145, "300 K": 0.145, "400 K": 0.146, "500 K": 0.146, "600 K": 0.147}}, "dielectric_response": {"method": "Perturbation theory in r²SCAN+rVV10 by our DFT code, on one shifted k-point, with the ions' part from the harmonic modes at Γ. One soft mode can dominate that part in a cell.", "known_error": "These weren't checked against measurements, and defect levels in a quenched cell's gap can inflate them. In 99 chalcogenide cells the electronic constant was a median 6% above that of a method in VASP, and the static one 9%. In this cell, the program warned that the k-points may be too few for this response.", "electronic_dielectric_constant": 15.2, "static_dielectric_constant": 21.4, "mean_born_charges_e": {"Ge": 1.41, "Sb": 1.35, "Si": 1.09, "Te": -1.58}}, "run_times": ["r²SCAN+rVV10 relaxation, perturbation theory with a field and Allen–Feldman sums in our DFT code (102 atoms): 1,063 s on 16 vCPUs (AMD EPYC)."]}